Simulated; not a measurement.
{"formula": "BaBe2Si2O7", "space_group": "Pmn2_1", "property": "point defect", "of": {"defect": "Ni on Be's site"}, "method": {"name": "r²SCAN supercell at one k-point, searched from several starting structures in PBEsol, relaxed in VASP, given its energies by single points in our DFT code, corrected for its size, and set against HSE06's band edges", "program": "VASP 6.6.1 for the supercells' structures, with our DFT code for their energies, our DFT code for the band edges and the permittivity, and pydefect 0.10.1 for the correction", "known_error": "Twenty-nine levels of Ti to Cu, nearly all in tetrahedral semiconductors, were 0.2 eV from measured ones on average, but both in gaps of over 3.5 eV were 0.8 too high; formation energies were 0.5 eV off for Schottky and Frenkel pairs, nearly all in halides, and a like calculation of neutral oxygen vacancies was 0.8 eV off. All those tests but the oxygen vacancies' had VASP's energies for the supercells, and not our DFT code's. The cells weren't relaxed again in our DFT code, which would usually change the energies only slightly. A capture's relaxation and emission peak are more sensitive to that."}, "notes": ["Charges from +2 to −4 were calculated, in a supercell of 96 atoms whose images lie 9.8 Å apart. There, at one mean-value k-point, away from Γ, VASP relaxed 37 defect structures with PBEsol, and then, with r²SCAN, the best at each charge that the defect held. A relaxation stops, often at its first step in the second functional, once it is predicted to gain under 4 meV more in the first or 8 meV in the second, and that gain is counted. One that runs out of steps may have up to 50 meV left. The size correction (after Kumagai and Oba) uses a static permittivity of 8.7 to 9.5 by axis.", "The remaining notes are on the crystal's structure and ground state.", "The gap in r²SCAN is typically 20 to 30% too narrow, by our tests."], "values": {"host_band_gap_eV": 7.64, "stable_charges": [2, 1, 0, -1, -2, -4], "transition_levels": [{"charges": "+2/+1", "above_valence_band_eV": 0.12, "below_conduction_band_eV": 7.52}, {"charges": "+1/0", "above_valence_band_eV": 2.2, "below_conduction_band_eV": 5.44}, {"charges": "0/-1", "above_valence_band_eV": 5.04, "below_conduction_band_eV": 2.6}, {"charges": "-1/-2", "above_valence_band_eV": 5.88, "below_conduction_band_eV": 1.76}, {"charges": "-2/-4", "above_valence_band_eV": 7.5, "below_conduction_band_eV": 0.14}], "formation_energy_with_fermi_level_at_valence_band_top_eV": {"+2": -1.3, "+1": -1.18, "0": 1.02, "-1": 6.06, "-2": 11.94, "-3": 19.63, "-4": null}, "formation_energy_with_fermi_level_in_mid_gap_eV": 1.02, "growth_for_these_energies": {"favours_the_defect": "most", "chemical_potentials_from_elements_at_0_K_eV": {"Ni": 0.0, "Be": -3.91}, "in_equilibrium_with": ["solid BaSi₂O₅ from the Materials Project", "solid NiO from the Materials Project"]}, "unpaired_electrons": {"+2": null, "+1": 3, "0": 2, "-1": 1, "-2": 0, "-4": 0}, "capture_of_a_carrier": {"charge_before": -1, "captures": "hole", "zero_phonon_line_eV": 5.04, "relaxation_energy_eV": 1.65, "mean_phonon_energy_meV": 65, "huang_rhys_factor": null, "classical_barrier_to_nonradiative_capture_eV": null, "emission_peak_if_radiative_eV": 3.39, "emission_width_at_300_K_eV": 0.84}}, "structure": {"cell": {"a": 11.648, "b": 4.918, "c": 4.675}, "sites": [["Ba", "2a", 0, 0.2027, 0], ["Be", "4b", 0.2491, 0.8308, 0.007], ["Si", "4b", 0.1285, 0.675, 0.5209], ["O", "2a", 0, 0.7751, 0.4093], ["O", "4b", 0.133, 0.7302, 0.8603], ["O", "4b", 0.1394, 0.3553, 0.4522], ["O", "4b", 0.2231, 0.8663, 0.3579]], "relaxed_in": "r²SCAN", "starting_structure": "a measured one from the Crystallography Open Database"}, "ground_state": {"method": "r²SCAN", "program": "our DFT code", "energy_above_hull_meV_per_atom": 0, "magnetic_order": "none"}, "notes_on_the_results": {"notes": ["Aligned by the mean electrostatic potential, HSE06's valence-band top lies 0.85 eV below r²SCAN's, and its conduction-band bottom 0.18 eV above r²SCAN's, whose gap is 6.60 eV with the supercell's settings. Unless it is said below, a deep level stays put while those edges move, so its depth changes by that edge's shift.", "The formation energies and levels are from single points in our DFT code with r²SCAN, at the same k-point, on the structures that VASP relaxed: the perfect cell's and the defect's at charges of +2, +1, 0, −1, −2, −3 and −4. The elements' energies are our DFT code's too, as the chemical potentials are. The structures, the spins, the orbitals that decide which states count and the relaxation that follows a capture are VASP's. So are r²SCAN's own gap and band edges above, and the energy by which the perfect crystal traps a carrier, which therefore compares only roughly with the energies here.", "The level (−2/−4) takes more than one electron at once (negative U), and there the charge −3 lies 0.19 eV higher.", "At a charge of 0, with two unpaired electrons and 88% of the atoms' spin on one Ni, it has 4 O at 1.88 to 1.94 Å, where Be had 4 O at 1.59 to 1.68 Å. At a charge of −1, with one unpaired electron and 90% of the atoms' spin on one Ni, it has 3 O at 1.84 to 1.99 Å, where Be had 4 O at 1.59 to 1.68 Å (of which 1 O is now 2.26 Å away), and lies 0.5 Å off the site. At a charge of +1, with three unpaired electrons and 69% of the atoms' spin on one Ni, it has 4 O at 1.79 to 1.85 Å, where Be had 4 O at 1.59 to 1.68 Å. At a charge of +2, with two unpaired electrons and 61% of the atoms' spin on one Ni, it has 5 O at 1.78 to 2.01 Å, where Be had 4 O at 1.59 to 1.68 Å, and lies 0.4 Å off the site. At a charge of −2, it has 2 O at 1.85 Å and 1 Si at 2.19 Å, where Be had 4 O at 1.59 to 1.68 Å (of which 2 O are now 2.27 to 2.31 Å away), and lies 0.7 Å off the site, and one O atom has moved 0.7 Å away from the defect's site.", "At a charge of −1 the defect can capture a hole from the valence-band top, which frees 5.04 eV. The atoms then move, by 3.7 amu^½ Å in mass-weighted distance, and give 1.65 eV to phonons, so the emission peaks at 3.39 eV. Of that relaxation, 0.45 eV is the correction for the cell's size, mostly for the ions' polarisation beyond it. The motion and its forces are only those within the cell. By the forces that set off that motion, the phonons' mean energy is 65 meV. That makes the band 0.77 eV wide at half its height in the cold, and 0.84 eV at 300 K. The classical barrier to capture and the Huang–Rhys factor are too sensitive to the small forces that were left on the initial structure to be given. Any error in HSE06's gap passes into these energies. Stiff modes rule the phonons' mean energy, so a Huang–Rhys factor made from it would be a lower bound. This isn't the light of a transition within Ni's own d or f shells, which wasn't calculated. The hole is taken from its band's edge, though by this method it first traps itself in this crystal, by 0.97 eV, which would lower the zero-phonon line by as much. In our tests in GaN, this method's emission peaks were 0.15 to 0.9 eV too low.", "Where Ni has a partly filled d or f shell, its levels are less sure, since r²SCAN misplaces such a shell. The spin isn't settled, since with no unpaired electrons the charge of +2 lies only about 0.03 eV higher than with two. That near the valence-band top, and at so high a charge, (+2/+1) may not lie in the gap at all, given the error of the correction for the cell's size. That near the conduction-band bottom, and at so high a charge, (−2/−4) may not lie in the gap at all, given the error of the correction for the cell's size.", "O₂ is taken as no richer than at 1000 K and 1 bar, and all else is at 0 K. With the Fermi level less than 1.18 eV above the valence-band top, or near enough to the conduction-band bottom, its energy is below zero, so it would form until it had pushed the Fermi level back.", "The size correction reaches 2.6 eV, so the energy at a charge of −4 is less sure. The level (+2/+1) lies inside r²SCAN's own valence band, and would leave the gap if it moved with that edge to HSE06's. The level (−2/−4) lies inside r²SCAN's own conduction band, and would leave the gap if it moved with that edge to HSE06's. By this method, the last hole at a charge of +2 is bound hardly more deeply, if at all, than one that traps itself in the perfect crystal, which gains 0.97 eV with its self-interaction avoided. So it may belong or pass to the host, and that charge may not be stable. By this method, the last electron at a charge of −4 is bound hardly more deeply, if at all, than one that traps itself in the perfect crystal, which gains 0.62 eV with its self-interaction avoided. So it may belong or pass to the host, and that charge may not be stable. Its structure at a charge of −4 isn't described here, and may differ by bonds that are broken or made. An electron that might trap itself beside it wasn't sought. Only the nearest neighbours are listed, so longer bonds may be left out. HSE06 often makes so wide a gap too narrow, by a few tenths of an eV or, in the widest, by over 2 eV, so levels may lie further from one edge or both than is given, and one just inside the true gap may be missed. The edges' error also passes into the formation energies of charged states, and of those with a shallow or localised carrier.", "At one or more charges, the potentials at the distant atoms, on which the correction for the supercell's size is aligned, disagree among themselves. So that correction is unusually uncertain there, and the values that it's likeliest to spoil aren't given."]}, "run_times": {"this_property": ["Our DFT code, r²SCAN single point (24 atoms, 32 k-points): 13 s on 4 vCPUs (AMD EPYC).", "Our DFT code, HSE06 single point with band energies (24 atoms, 18 k-points, bands at 2 k-points): 61 s on 16 vCPUs (AMD EPYC).", "Our DFT code, r²SCAN single point with band energies (24 atoms, 72 k-points, bands at 4 k-points): 24 s on 4 vCPUs (AMD EPYC).", "Our DFT code, r²SCAN DFPT Γ-point phonons, permittivity and Born charges with their ground state (24 atoms, 32 k-points, further k-points of its own for the field's response): 42 s on 16 vCPUs (AMD EPYC).", "pydefect, finite-size charge corrections, 40 runs: 2 to 4 s each on 4 vCPUs, summing to 1.7 min.", "Our DFT code, r²SCAN single point, 8 runs (96 atoms, 1 k-point): from 19 s to 66 s (spin-polarised, charged cell) on 4 vCPUs (Intel Xeon), summing to 6.0 min.", "Its runs, timed or not, include those on the perfect crystal, and any on an element, but not those behind its hull of competing phases."]}}